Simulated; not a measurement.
{"formula": "NaUI6", "space_group": "C2", "property": "magnetic ordering temperature, exchange couplings and magnons", "method": {"name": "r²SCAN+U (U = 1 eV on uranium) fit to collinear orders' energies, with a classical Monte Carlo", "program": "The DFT code and UppASD 6.0.2", "known_error": "Our tests had too few crystals with such spins to give its error."}, "notes": ["The couplings are from the energies of collinear orders, with the relaxed crystal held. 14 runs were made, in cells of up to 32 atoms. The k-meshes have 9 to 20 points.", "The Curie–Weiss temperature is much rougher than an ordering temperature, and can have the wrong sign where couplings compete.", "With the same couplings, quantum spins S would have mean-field and Curie–Weiss temperatures (S + 1)/S times as large as these classical ones.", "With a U the couplings and magnons may still be too strong. Classical spins order too low, which can hide that in the temperature.", "The remaining notes are on the crystal's structure and ground state.", "The ground state's moments on uranium are the spins alone, without the orbital moments that spin–orbit coupling brings. The real moments on uranium, and their order, may be quite different, or they may vanish.", "In our tests on UO₂, CeO₂ and CeF₃, the gap in r²SCAN+U was about 1 to 3 eV too narrow (against the measured gaps in Chen and Kaltsoyannis, J. Phys. Chem. C 126, 11426, 2022; Lukens et al., Chemical Science, 2023; and Itoh et al., Journal of Luminescence, 2009).", "r²SCAN+U can choose the wrong magnetic order, or give one to a crystal that really has none."], "caution": "Some of these results are doubtful; see the notes after them.", "values": {"neel_temperature_K": null}, "structure": {"cell": {"a": 7.672, "b": 13.221, "c": 7.646, "beta": 110.25}, "sites": [["Na", "2a", 0, 0, 0], ["U", "2b", 0, 0.168, 0.5], ["I", "4c", 0.2339, 0.3234, 0.7419], ["I", "4c", 0.2388, 0.0097, 0.737], ["I", "4c", 0.2411, 0.1693, 0.2736]], "relaxed_in": "r²SCAN+U (U = 1 eV on uranium)", "starting_structure": "a calculated one, made by putting other elements into a structure from the Materials Project or the Crystallography Open Database and relaxing it with the learned potential PET-OMat"}, "ground_state": {"method": "r²SCAN+U", "program": "dft", "energy_above_hull_meV_per_atom": 35, "magnetic_order": "antiferromagnetic"}, "notes_on_the_results": {"notes": ["The fit is too poor for any of the figures below to be given as a value. Such a misfit comes from couplings of more than two spins, from orbitals that are filled differently in different orders, or from longer couplings than could be fitted.", "They are fitted to E = −Σ J e·e over pairs of unit vectors, so a positive J favours parallel spins. There are 4 couplings, out to 8.8 Å, which take in those of longer bonds. The fit misses the energies by 0.26 meV per spin, where those energies span 4.1 meV per spin. The spins are U 1.0 μB, as their shares of the net moment when all are parallel. Spin–orbit coupling is left out, and the functional describes the f moments of U badly, so what follows may be far from the truth.", "The chief couplings in meV, each with the first atom's number of such neighbours and how their spins lie: U–U −0.50 (2 at 7.64 Å, opposed), −0.49 (4 at 7.64 Å, opposed), −0.45 (2 at 7.67 Å, parallel), −0.58 (2 at 8.76 Å, opposed).", "All of one atom's couplings add up to: U +3.22 meV. In such a sum each counts as positive where it favours this order. In the model, parallel spins lie 4.1 meV per spin above this order, with the structure held.", "In the model this order is stable against every small turn, so no spiral, canting or other order lies lower.", "In a classical Monte Carlo (UppASD) it orders at 8.5 K, against 12 K in mean field. The order's stiffness depends on distant couplings, which stand in for all longer ones, so the Monte Carlo's figure is rough. The Curie–Weiss temperature is −19 K for these classical spins.", "Magnons, by UppASD's linear spin-wave theory without anisotropy: their band is 8.2 meV wide, and long waves travel at 6.7 km/s in the fastest direction and 1.6 in the slowest. But the long waves depend too much on distant couplings for that to be given as a value.", "The remaining notes are on the crystal's structure and ground state.", "Another structure of this formula, one built by analogy with a form of BaUI₆, in space group C2/c, lies 17 meV per atom below the crystal."]}, "run_times": {"this_property": ["r²SCAN+U single point, 6 runs (16 atoms, spin-polarised): from 2.3 min to 6.1 min (both of those: 18 k-points) on 4 vCPUs (Intel Xeon), summing to 25 min.", "r²SCAN+U single point, 8 runs (spin-polarised): from 35 s (16 atoms, 18 k-points) to 3.4 min (32 atoms, 9 k-points) on 16 vCPUs (Intel Xeon), summing to 16 min.", "UppASD, classical Heisenberg Monte Carlo temperature scan with the model's ground state and spin waves (2 spins and 10 couplings per cell, supercells of some thousands of spins): 38 s on 16 vCPUs (AMD EPYC).", "Together these used 6.0 vCPU-hours."]}}